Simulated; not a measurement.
{"formula": "Cs2RbKV2O7", "space_group": "C2/m", "property": "refractive index and optical absorption", "method": {"name": "r²SCAN by independent particles, moved to HSE06's gap, without excitons, local fields, phonons or spin–orbit coupling", "program": "dft", "known_error": "In our tests on 54 crystals with direct gaps over 1.2 eV, it missed the refractive index measured below the gap by 3% on average, while Abbe numbers were about a quarter too high, and absorption near the edge was often only half the measured."}, "notes": ["The onsets share the error of HSE06's gap. In our tests on 35 oxides of early transition metals to which it gave over 4 eV, HSE06's gap was always wider than the measured one, mostly an edge of absorption, by 1.0 eV on average.", "The remaining notes are on the crystal's structure and ground state.", "In a chromate or an alkali metal's vanadate, the gap in r²SCAN can be too wide, as four were by 15 to 23% in our tests."], "structure": {"cell": {"a": 10.714, "b": 6.447, "c": 7.703, "beta": 102.58}, "sites": [["Cs", "4i", 0.3284, 0, 0.7974], ["Rb", "2a", 0, 0, 0], ["K", "2c", 0, 0, 0.5], ["V", "4i", 0.3678, 0, 0.3071], ["O", "2d", 0, 0.5, 0.5], ["O", "4i", 0.2228, 0, 0.3584], ["O", "8j", 0.113, 0.286, 0.8101]], "relaxed_in": "r²SCAN", "starting_structure": "a calculated one from the Open Quantum Materials Database"}, "values": {"refractive_index_at_long_wavelengths": 1.78, "electronic_permittivity": 3.15, "refractive_index_at_589_nm": 1.81, "refractive_index_at_589_nm_by_polarisation": {"at 36° from c": 1.75, "along b": 1.84, "at 23° from a": 1.85}, "birefringence_at_long_wavelengths": 0.096, "birefringence_at_589_nm": 0.102, "abbe_number": 31, "onset_of_direct_absorption_at_1_per_μm_eV": 5.24, "onset_above_band_gap_eV": 0.16, "onset_of_direct_absorption_at_10_per_μm_eV": 5.27, "direct_absorption_at_589_nm_per_μm": 0, "efficiency_of_an_ideal_solar_cell_0.5_μm_thick_by_direct_absorption_percent": 0.0}, "ground_state": {"method": "r²SCAN", "program": "dft", "energy_above_hull_meV_per_atom": 8, "magnetic_order": "none"}, "notes_on_the_results": {"notes": ["Every transition is moved up by 1.23 eV, which makes the least direct gap 5.24 eV, as in HSE06. The band gap in HSE06 is 5.08 eV, and without phonons nothing is absorbed between the two.", "The transition across r²SCAN's least direct gap, at Γ, is weak: its Kane energy 2|p|²/m is 0.39 eV, as a mean over polarisations. That is summed over the 2 transitions within about 0.03 eV of the lowest. The first transition at that point whose mean Kane energy is 1 eV or more lies 0.19 eV higher. But absorption is strong just above that gap, so the transition across the least direct gap doesn't describe the edge.", "The polarisations' onsets lie close together: their spread, from where one reaches 1 per μm to where all do, is 0.04 eV.", "Up to 12 eV, the mean ε₂, smoothed by 0.1 eV, has 5 peaks, of which the lowest in energy and the most prominent are 4.2 at 5.6 eV, 3.7 at 6.5 eV, 4.5 at 8.3 eV and 5.3 at 9.9 eV."]}, "run_times": {"this_property": ["HSE06 single point with band energies (13 atoms, 3×3×3 k-mesh, bands at 7 k-points): 20 s on 16 vCPUs (Intel Xeon).", "r²SCAN single point with independent-particle optics (13 atoms, 72 k-points, 36-point k-mesh for the optics, 113 bands, k·p interpolation between the k-points): 62 s on 4 vCPUs (Intel Xeon).", "r²SCAN single point with independent-particle optics (13 atoms, 72 k-points, 1 k-point for the optics, 37 empty bands): 31 s on 4 vCPUs (Intel Xeon).", "Together these used 12 vCPU-minutes."]}}